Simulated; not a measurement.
{"formula": "CoNi4Pt3", "space_group": "C2/m", "property": "relaxed structure and formation energy", "method": {"name": "r²SCAN", "program": "dft", "known_error": "On magnetic metals in our tests, it missed measured formation enthalpies by 0.08 eV per atom and volumes by 2% on average. Its competing phases and elements may have used any of our builds. Put on one zero, their energies agreed within 0.13 meV per atom in nine of ten, but about one magnetic run in fifty ended in another state."}, "notes": ["A learned potential took the relaxation's first steps, and DFT finished it. No distortion of lower symmetry was looked for, except any that an order of spins or orbitals brings, so the crystal may be unstable against one.", "The values with spin–orbit coupling rest on a further run, with no atom moved and the spins started along c. All the others leave it out.", "The hull is built from a list of measured and predicted phases of these elements, in the same method. Most of those were relaxed by a learned potential and then loosely by DFT, which in a few left the potential's cell as it was.", "In our tests the cohesive energies of 22 transition metals missed by 0.4 eV per atom on average, and a compound carries its elements' errors in proportion.", "The states at the Fermi level are averaged over about 0.1 eV.", "A label such as Ni1 counts that element's sites, in the structure's order.", "The formation energy is relative to ferromagnetic fcc Co (lower in r²SCAN than its usual form), ferromagnetic fcc Ni and fcc Pt.", "Our list of phases has no other structure of this formula, so none was compared.", "r²SCAN puts the magnetic metals Cr, Fe and Co too low in energy beside many of their compounds, so one that has been made can seem unstable, most of all where that element is among its competing phases. In our tests, the formation energies of CoSb, Co₂P, Zr₂Co, HfCo₂, FeGe, FeSi and Cr₃Si lay about 0.1 to 0.2 eV per atom above measured ones, but those of Pt's alloys with Cr or Fe (CrPt₃, FePt, FePt₃ and Fe₃Pt) lay about as far below.", "r²SCAN can give a metal moments that are too large, or that the real one lacks, and can choose the wrong order."], "structure": {"cell": {"a": 16.758, "b": 2.663, "c": 4.59, "beta": 95.16}, "sites": [["Co", "2a", 0, 0, 0], ["Ni", "4i", 0.1219, 0, 0.3608], ["Ni", "4i", 0.3792, 0, 0.1147], ["Pt", "2d", 0, 0.5, 0.5], ["Pt", "4i", 0.2502, 0, 0.7496]], "relaxed_in": "r²SCAN", "before_relaxation": {"source": "a calculated one from the Alexandria database", "space_group": "C2/m", "cell": {"a": 16.949, "b": 2.67, "c": 4.625, "beta": 95.43}, "sites": [["Co", "2a", 0, 0, 0], ["Ni", "4i", 0.1218, 0, 0.3642], ["Ni", "4i", 0.3798, 0, 0.1165], ["Pt", "2d", 0, 0.5, 0.5], ["Pt", "4i", 0.2494, 0, 0.7498]]}}, "values": {"formation_energy_eV_per_atom": -0.063, "energy_above_hull_meV_per_atom": 55, "cohesive_energy_eV_per_atom": 5.11, "band_gap_eV": 0.0, "states_at_fermi_level_per_eV_per_atom": 0.71, "unenhanced_sommerfeld_coefficient_mJ_per_K2_per_mol_of_atoms": 1.68, "density_g_per_cm3": 14.31, "volume_Å3_per_atom": 12.75, "magnetic_order": "ferromagnetic", "kind_of_order_is_decided_in_this_method": true, "net_moment_μB_per_formula_unit": 6.09, "formation_energy_with_spin_orbit_eV_per_atom": -0.059, "band_gap_with_spin_orbit_eV": 0.0, "states_at_fermi_level_with_spin_orbit_per_eV_per_atom": 0.75, "dimensions_of_bonding": 3, "is_polar": false, "nearest_neighbours_Å": {"Co–Ni": 2.51, "Ni–Pt": 2.56}, "neighbours": {"Co": "6 Ni (2 at 2.51 and 4 at 2.52 Å), 4 Pt at 2.65 Å and 2 Co at 2.66 Å [cuboctahedron]", "Ni1": "1 Co at 2.51 Å, 6 Ni (2 at 2.56, 2 at 2.66 and 2 at 2.75 Å) and 5 Pt (2 at 2.57, 2 at 2.61 and 1 at 2.67 Å) [cuboctahedron]", "Ni2": "2 Co at 2.52 Å, 6 Ni (2 at 2.56, 2 at 2.66 and 2 at 2.75 Å) and 4 Pt (1 at 2.56, 1 at 2.61 and 2 at 2.67 Å) [cuboctahedron]", "Pt1": "6 Ni (2 at 2.56 and 4 at 2.57 Å), 4 Co at 2.65 Å and 2 Pt at 2.66 Å [cuboctahedron]", "Pt2": "6 Ni (3 at 2.61 and 3 at 2.67 Å) and 6 Pt (2 at 2.65 and 4 at 2.66 Å) [cuboctahedron]"}, "lowest_mixture_of_other_formulas": [{"formula": "NiPt", "space_group": "P4/mmm", "share_of_atoms": 0.5, "formation_energy_eV_per_atom": -0.132, "structure_is_from": "the Materials Project"}, {"formula": "Ni3Pt", "space_group": "Pm-3m", "share_of_atoms": 0.25, "formation_energy_eV_per_atom": -0.09, "structure_is_from": "the Materials Project"}, {"formula": "Co2NiPt", "space_group": "Cmcm", "share_of_atoms": 0.25, "formation_energy_eV_per_atom": -0.117, "structure_is_from": "our own calculations"}], "energy_above_that_mixture_meV_per_atom": 55}, "run_times": {"relaxation_and_ground_state": ["The learned potential PET-OMat, first guess at the structure, which DFT may not use (8 atoms): 9 s on 4 vCPUs (AMD EPYC).", "r²SCAN single point, 2 runs (8 atoms): 11 s (450 k-points, light settings) and 14 s (100 k-points, spin-polarised) on 4 vCPUs (Intel Xeon).", "r²SCAN single point, 28 runs (spin-polarised): from 10 s (8 atoms, 450 k-points, light settings) to 3.3 min (16 atoms, 240 k-points, light settings) on 16 vCPUs, summing to 19 min.", "r²SCAN relaxation, 4 runs (spin-polarised): from 16 s (8 atoms, 392 k-points, 6 steps) to 75 s (16 atoms, 196 k-points, 6 steps) on 16 vCPUs (AMD EPYC), summing to 2.4 min.", "r²SCAN single point with band energies (8 atoms, 960 k-points, bands at 540 k-points, spin-polarised): 38 s on 16 vCPUs (AMD EPYC).", "r²SCAN single point with density of states (8 atoms, 225 k-points, 1,800-point k-mesh for the density of states, spin-polarised): 18 s on 16 vCPUs (AMD EPYC).", "r²SCAN+SOC single point with density of states (8 atoms, 225 k-points, 1,800-point k-mesh for the density of states): 71 s on 16 vCPUs (Intel Xeon).", "Together these used 6.2 vCPU-hours."]}}